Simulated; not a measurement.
{"formula": "Hf8RuTe6", "space_group": "Pmmn", "property": "Bader charges", "method": {"name": "r²SCAN, with Bader's analysis of the density", "program": "our DFT code", "known_error": "In our tests on over 100 crystals, our DFT code's and VASP's mean charges of an element differed by 0.01 e in the median, and by about 0.3 e at most, in perchlorates, where our DFT code's match a calculation with all the electrons."}, "notes": ["Sites are numbered by element in the order of the structure's list, and are given only where an element's atoms differ by 0.05 e or more.", "A Bader charge is not an oxidation state: in a salt it's usually smaller, and in an alloy it also counts how the atoms share the space.", "Our own script averages the atoms' charges, and gives any maximum of the density on a bond between two like atoms of a non-metal or metalloid to those atoms.", "Electrons between the atoms, as in an electride, count as an atom's unless the density has a maximum there.", "The values leave out spin–orbit coupling."], "values": {"mean_charges_e": {"Hf": 1.18, "Ru": -2.57, "Te": -1.14}, "charges_of_unlike_sites_e": {"Hf1": 1.35, "Hf2": 0.95, "Hf3": 0.97, "Hf4": 1.35, "Hf5": 1.24, "Te1": -1.07, "Te2": -1.1, "Te3": -1.25}, "mean_basin_volumes_Å3": {"Hf": 17.2, "Ru": 26.7, "Te": 35.9}}, "structure": {"origin_choice": 2, "cell": {"a": 3.768, "b": 26.16, "c": 7.703}, "sites": [["Hf", "2a", 0.25, 0.25, 0.06], ["Hf", "2b", 0.25, 0.75, 0.5696], ["Hf", "4e", 0.25, 0.1507, 0.4465], ["Hf", "4e", 0.25, 0.5518, 0.4389], ["Hf", "4e", 0.25, 0.6815, 0.2332], ["Ru", "2a", 0.25, 0.25, 0.7118], ["Te", "4e", 0.25, 0.0478, 0.2846], ["Te", "4e", 0.25, 0.0932, 0.8003], ["Te", "4e", 0.25, 0.6682, 0.8435]], "relaxed_in": "r²SCAN", "starting_structure": "a calculated one from the Materials Cloud three-dimensional crystals database, as copied in the data set Massive Atomic Diversity"}, "ground_state": {"method": "r²SCAN", "program": "our DFT code", "energy_above_hull_meV_per_atom": 32, "magnetic_order": "none"}, "run_times": {"this_property": ["Our DFT code, r²SCAN single point with Bader charges (30 atoms, 112 k-points): 2.1 min on 16 vCPUs (AMD EPYC)."]}}